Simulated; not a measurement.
{"formula": "Al2SbAs", "space_group": "P-4m2", "property": "a dopant's or impurity's charge states, levels and formation energy", "of": {"defect": "Nb on Al's site"}, "series": ["Guests on Al's site in Al2SbAs (P-4m2)", "Nb on Al's site in different crystals"], "results": {"r²SCAN+rVV10": {"method": {"name": "r²SCAN+rVV10 supercell at one k-point, searched from several starting structures in PBEsol, corrected for its size, and set against HSE06's band edges, with the energies of the states that are stable or nearly so from a larger supercell of 96 atoms at four k-points", "program": "VASP 6.6.1 for the supercells and the alignment of the band edges, and our DFT code for the host's permittivities, gap in HSE06 and competing phases, with our own scripts for the search, the relaxations and the size correction", "known_error": "As it's run here, against 33 measured levels of 4d and 5d metals on a site (21 in Si or Ge), this method was 0.18 eV off on average, or 14% of the gap (35% at worst), and mostly too high, where guessing mid-gap is 26% off. Any that it didn't find in the gap (5) count as at its edge. That passed our mark. The tests of the method as it's run here weren't blind: the calculation, and our rules for which values count, were refined after results on those cases had been seen, though nothing was fitted to them. Formation energies were checked only for 8 interstitial 3d metals in Si, and were 0.43 eV (16%) from measured ones on average, and mostly too low.", "formation_energies": "They are VASP's, all raised by 0.01 eV, which is our DFT code's difference from it on single points at a charge of 0, each with its own elements. That is because VASP's PAW files here are lighter."}, "values": {"host_band_gap_in_HSE06_eV": 1.33, "stable_charges": [1, 0], "transition_levels": [{"charges": "+1/0", "above_valence_band_eV": 0.43, "below_conduction_band_eV": 0.9}], "formation_energy_with_fermi_level_at_valence_band_top_eV": {"+2": 2.07, "+1": 2.07, "0": 2.5, "-1": 4.12}, "formation_energy_with_fermi_level_in_mid_gap_eV": 2.5, "growth_for_these_energies": {"favours_the_defect": "most", "chemical_potentials_from_elements_at_0_K_eV": {"Nb": -0.81, "Al": -0.37}, "in_equilibrium_with": ["the phases into which the crystal would decompose, in its place", "solid AlSb from the Materials Project", "solid NbSb₂ from the Materials Project", "solid NbAl₃ from the Materials Project"]}, "unpaired_electrons": {"+1": 1, "0": 2}, "capture_of_a_carrier": {"check_of_the_relaxation_energy": {"method": "r²SCAN+rVV10 in VASP, on its own structures, corrected for each cell's size", "in_the_first_supercell_at_one_k_point_eV": 0.11, "in_96_atoms_with_four_k_points_eV": 0.1}, "charge_before": 1, "captures": "electron", "zero_phonon_line_eV": 0.9, "relaxation_energy_eV": 0.11, "mean_phonon_energy_meV": 33, "huang_rhys_factor": 3.4, "classical_barrier_to_nonradiative_capture_eV": 1.37, "emission_peak_if_radiative_eV": 0.79, "emission_width_at_300_K_eV": 0.19}}, "bader_charges": {"method": "Bader's partition of r²SCAN+rVV10's density in our DFT code, on VASP's structures and spins, in units of e. They are usually much smaller than formal charges.", "by_the_cell's_charge": {"+1": {"guest": 1.22, "atom_that_it_replaces": 1.99, "nearest_neighbours": [{"element": "Sb", "count": 2, "mean_charge": -1.51, "in_the_perfect_crystal": -1.91}, {"element": "As", "count": 2, "mean_charge": -1.78, "in_the_perfect_crystal": -2.06}]}, "0": {"guest": 1.1, "atom_that_it_replaces": 1.99, "nearest_neighbours": [{"element": "Sb", "count": 2, "mean_charge": -1.64, "in_the_perfect_crystal": -1.91}, {"element": "As", "count": 2, "mean_charge": -1.87, "in_the_perfect_crystal": -2.06}]}}}, "second_code": {"method": "Our DFT code repeated the stable states in r²SCAN+rVV10 as single points on VASP's structures and spins, with its own PAW files and its own energies of the elements. It then searched each for a lower electronic state, with the spin free and the atoms held. The structures, the band edges, any change in a larger supercell and any hydrogen-like estimate are taken from the first calculation, so those aren't checked.", "levels_above_valence_band": {"(+1/0)": {"VASP_eV": 0.43, "dft_eV": 0.43, "difference_as_percent_of_the_gap": 0.2}}, "formation_energy_from_the_elements_in_mid_gap": {"VASP_eV": 2.05, "dft_eV": 2.06, "difference_as_percent": 0.5}, "search_by_charge": {"+1": "It found no state more than 0.05 eV lower.", "0": "It found no state more than 0.05 eV lower."}}}, "HSE06": {"method": {"name": "HSE06 supercell at one k-point, with the atoms relaxed from where r²SCAN+rVV10 left them after a search in PBEsol, and corrected for its size, with r²SCAN+rVV10's changes of energy in a larger supercell of 96 atoms at four k-points", "program": "Our DFT code, after the semilocal runs in VASP 6.6.1, with our own scripts for the search, the relaxations and the size correction", "known_error": "As it's run here, against 33 measured levels of 4d and 5d metals on a site (21 in Si or Ge), this method was 0.12 eV off on average, or 10% of the gap (32% at worst), and mostly too high, where guessing mid-gap is 26% off. Any that it didn't find in the gap (6) count as at its edge. That passed our mark. The tests of the method as it's run here weren't blind: the calculation, and our rules for which values count, were refined after results on those cases had been seen, though nothing was fitted to them."}, "values": {"host_band_gap_eV": 1.34, "stable_charges": [1, 0], "transition_levels": [{"charges": "+1/0", "above_valence_band_eV": 0.29, "below_conduction_band_eV": 1.05}], "capture_of_a_carrier": {"check_of_the_relaxation_energy": {"method": "r²SCAN+rVV10 in VASP, on its own structures, corrected for each cell's size", "in_the_first_supercell_at_one_k_point_eV": 0.11, "in_96_atoms_with_four_k_points_eV": 0.1}, "charge_before": 1, "captures": "electron", "zero_phonon_line_eV": 1.05, "relaxation_energy_eV": 0.13, "mean_phonon_energy_meV": 32, "huang_rhys_factor": 4.2, "classical_barrier_to_nonradiative_capture_eV": 1.58, "emission_peak_if_radiative_eV": 0.92, "emission_width_at_300_K_eV": 0.21}}}, "DD-RSH-CAM": {"method": {"name": "DD-RSH-CAM supercell at one k-point, with the atoms relaxed from where r²SCAN+rVV10 left them after a search in PBEsol, and corrected for its size, with r²SCAN+rVV10's changes of energy in a larger supercell of 96 atoms at four k-points", "program": "Our DFT code, after the semilocal runs in VASP 6.6.1, with our own scripts for the search, the relaxations and the size correction", "known_error": "As it's run here, against 31 measured levels of 4d and 5d metals on a site (21 in Si or Ge), this method was 0.17 eV off on average, or 13% of the gap (32% at worst), and mostly too high, where guessing mid-gap is 25% off. Any that it didn't find in the gap (6) count as at its edge. That passed our mark. It gave no value for 2 more. The tests of the method as it's run here weren't blind: the calculation, and our rules for which values count, were refined after results on those cases had been seen, though nothing was fitted to them."}, "values": {"host_band_gap_eV": 1.42, "stable_charges": [1, 0], "transition_levels": [{"charges": "+1/0", "above_valence_band_eV": 0.27, "below_conduction_band_eV": 1.15}], "capture_of_a_carrier": {"check_of_the_relaxation_energy": {"method": "r²SCAN+rVV10 in VASP, on its own structures, corrected for each cell's size", "in_the_first_supercell_at_one_k_point_eV": 0.11, "in_96_atoms_with_four_k_points_eV": 0.1}, "charge_before": 1, "captures": "electron", "zero_phonon_line_eV": 1.15, "relaxation_energy_eV": 0.14, "mean_phonon_energy_meV": 31, "huang_rhys_factor": 4.4, "classical_barrier_to_nonradiative_capture_eV": 1.87, "emission_peak_if_radiative_eV": 1.01, "emission_width_at_300_K_eV": 0.21}}}}, "agreement": "The functionals r²SCAN+rVV10, HSE06 and DD-RSH-CAM agree that this defect can turn positive (a donor level), and that it is stable at a charge of +1 and 0. A level counts here however deep it is, and needn't dope the crystal. The one level that can be compared is (+1/0): r²SCAN+rVV10, HSE06 and DD-RSH-CAM put it 32%, 22% and 19% of the way up their gaps, and differ by 13% of the gap. These results aren't independent: the hybrids start from r²SCAN+rVV10's structures and spins, or from each other's, and try no other charge, and r²SCAN+rVV10 takes HSE06's band edges.", "formation_energy_from_the_elements_in_mid_gap": {"about": "The guest comes from its element at 0 K, and any atom that it replaces returns to its own, so no compound limits their chemical potentials. The Fermi level is in the middle of HSE06's gap, and each method has its own lowest charge there. The elements have r²SCAN's structures and magnetic orders in each method, but for weak moments and moves worth under 0.05 eV, and any change that r²SCAN found in a larger supercell is added in each. Unless it's noted otherwise, the r²SCAN and rev-vdW-DF2 values are VASP's, shifted by our DFT code's difference from it on single points in r²SCAN. The HSE06 value comes from the same code and supercells as its levels, with no dispersion forces. The rev-vdW-DF2 value comes from single points in VASP on r²SCAN's structures and spins, at each charge within 0.5 eV of the lowest in r²SCAN. HSE06's and rev-vdW-DF2's formation energies haven't been checked against measurements. HSE06's value rests on elemental Nb, and a hybrid is poorly suited to a metal with partly filled d bands.", "r²SCAN+rVV10": {"program": "VASP, shifted towards our DFT code", "charge": 0, "energy_eV": 2.06}, "HSE06": {"program": "our DFT code", "charge": 0, "energy_eV": 2.03, "by_charge_with_fermi_level_at_valence_band_top_eV": {"+1": 1.73, "0": 2.03}}, "rev-vdW-DF2": {"program": "VASP, shifted towards our DFT code", "charge": 0, "energy_eV": 2.49}, "agreement": {"on_the_sign": "they agree", "spread_eV": 0.46, "spread_as_percent_of_the_mean_size": 21}}, "explaining_quantities": {"about": "These are for the first supercell, and the charges that came out stable, except those whose energy is only an estimate. Each functional relaxes from the last one's structure, and stops once it's predicted to gain under 8 meV more (16 in r²SCAN, after its first step), so distances may be a few hundredths of an Å off its own minimum, or still the last one's. One k-point can split bonds that should be equal, by as much as 6% for a soft centre in a narrow gap, and so a splitting of that size doesn't show a real distortion. A guest's move off its site may be false too. Orbitals are Kohn–Sham ones at the supercell's one k-point, which misses the band edges, and count from that functional's own valence-band top with no correction for the cell's charge, so they aren't transition levels. The nearest atoms needn't all be bonded.", "host_band_edges_on_r²SCAN+rVV10's_structure_with_the_mean_potentials_aligned": {"r²SCAN+rVV10": {"valence_band_top_eV": 0.0, "conduction_band_bottom_eV": 1.02}, "HSE06": {"valence_band_top_eV": -0.25, "conduction_band_bottom_eV": 1.08}}, "host_static_permittivity_in_r²SCAN_principal_values": [11.1, 11.1, 11.2], "r²SCAN+rVV10": {"moments_and_shares": "within VASP's atomic spheres", "nearest_atoms_of_the_replaced_atom_Å": {"As": [2.49, 2.5], "Sb": [2.63, 2.63]}, "by_charge": {"+1": {"nearest_atoms_Å": {"As": [2.54, 2.55], "Sb": [2.72, 2.73]}, "guest_off_its_site_Å": 0.22, "largest_move_of_a_host_atom_Å": 0.17, "the_cell's_moment_μB": 1, "moment_on_the_guest_μB": 0.78, "highest_filled_orbital": {"eV": -0.16, "percent_on_the_guest": 72}, "lowest_empty_orbital": {"eV": 0.44, "percent_on_the_guest": 78}}, "0": {"nearest_atoms_Å": {"As": [2.59, 2.59], "Sb": [2.73, 2.73]}, "guest_off_its_site_Å": 0.13, "largest_move_of_a_host_atom_Å": 0.16, "the_cell's_moment_μB": 2, "moment_on_the_guest_μB": 1.4, "highest_filled_orbital": {"eV": 0.23, "percent_on_the_guest": 76}, "lowest_empty_orbital": {"eV": 1.33, "percent_on_the_guest": 55}}}}, "HSE06": {"moments_and_shares": "Hirshfeld's and Voronoi's, in our DFT code", "nearest_atoms_of_the_replaced_atom_Å": {"As": [2.5, 2.5], "Sb": [2.62, 2.62]}, "by_charge": {"+1": {"nearest_atoms_Å": {"As": [2.52, 2.53], "Sb": [2.69, 2.7]}, "guest_off_its_site_Å": 0.21, "largest_move_of_a_host_atom_Å": 0.14, "the_cell's_moment_μB": 1, "moment_on_the_guest_μB": 0.9, "highest_filled_orbital": {"eV": -0.36, "percent_on_the_guest": 36}, "lowest_empty_orbital": {"eV": 0.91, "percent_on_the_guest": 59}}, "0": {"nearest_atoms_Å": {"As": [2.56, 2.57], "Sb": [2.72, 2.72]}, "guest_off_its_site_Å": 0.14, "largest_move_of_a_host_atom_Å": 0.14, "the_cell's_moment_μB": 2, "moment_on_the_guest_μB": 1.64, "highest_filled_orbital": {"eV": 0.02, "percent_on_the_guest": 50}, "lowest_empty_orbital": {"eV": 1.7, "percent_on_the_guest": 23}}}}, "DD-RSH-CAM": {"moments_and_shares": "Hirshfeld's and Voronoi's, in our DFT code", "nearest_atoms_of_the_replaced_atom_Å": {"As": [2.5, 2.5], "Sb": [2.62, 2.62]}, "by_charge": {"+1": {"nearest_atoms_Å": {"As": [2.52, 2.53], "Sb": [2.69, 2.7]}, "guest_off_its_site_Å": 0.21, "largest_move_of_a_host_atom_Å": 0.14, "the_cell's_moment_μB": 1, "moment_on_the_guest_μB": 0.92, "highest_filled_orbital": {"eV": -0.41, "percent_on_the_guest": 1}, "lowest_empty_orbital": {"eV": 1.03, "percent_on_the_guest": 57}}, "0": {"nearest_atoms_Å": {"As": [2.57, 2.57], "Sb": [2.71, 2.72]}, "guest_off_its_site_Å": 0.13, "largest_move_of_a_host_atom_Å": 0.14, "the_cell's_moment_μB": 2, "moment_on_the_guest_μB": 1.67, "highest_filled_orbital": {"eV": -0.13, "percent_on_the_guest": 42}, "lowest_empty_orbital": {"eV": 1.78, "percent_on_the_guest": 20}}}}}, "structure": {"host": {"relaxed_in": "r²SCAN+rVV10", "relaxed_by": "our DFT code", "cell": {"a": 4.179, "c": 5.918}, "sites": [["Al", "2g", 0, 0.5, 0.2691], ["Sb", "1a", 0, 0, 0], ["As", "1c", 0.5, 0.5, 0.5]], "starting_structure": "an ordered model of a disordered alloy, made by putting other elements into a structure from the Materials Project or the Crystallography Open Database and relaxing it with the learned potential PET-OMat"}, "defect_in_r²SCAN+rVV10": {"supercell_vectors_Å": [[-4.179, -8.358, -5.918], [4.179, -8.358, 5.918], [-8.358, 4.179, 5.918]], "the_16_nearest_atoms_from_the_guest_by_charge_Å": {"+1": [["As", -2.25, -0.02, 1.17], ["As", 2.25, -0.01, 1.21], ["Sb", 0.02, 2.05, -1.79], ["Sb", 0.01, -2.06, -1.78], ["Al", -2.11, 2.11, 2.51], ["Al", -2.11, -2.15, 2.52], ["Al", 2.11, 2.12, 2.55], ["Al", 2.12, -2.14, 2.55], ["Al", 0.0, 4.16, -0.18], ["Al", 0.03, -4.18, -0.18], ["Al", 4.27, 0.0, -0.25], ["Al", -4.3, -0.01, -0.26], ["Al", -2.1, 2.06, -3.41], ["Al", -2.11, -2.08, -3.42], ["Al", 2.11, 2.07, -3.44], ["Al", 2.1, -2.08, -3.44]], "0": [["As", -2.24, -0.01, 1.29], ["As", 2.23, 0.0, 1.32], ["Sb", 0.01, -2.1, -1.75], ["Sb", 0.01, 2.1, -1.76], ["Al", -2.13, 2.1, 2.61], ["Al", -2.13, -2.12, 2.61], ["Al", 2.13, 2.11, 2.63], ["Al", 2.14, -2.11, 2.63], ["Al", 0.0, 4.15, -0.11], ["Al", 0.03, -4.16, -0.11], ["Al", 4.25, 0.01, -0.12], ["Al", -4.26, -0.01, -0.15], ["Al", -2.09, 2.08, -3.34], ["Al", -2.1, -2.1, -3.34], ["Al", 2.11, 2.08, -3.35], ["Al", 2.1, -2.09, -3.34]]}}}, "notes": {"on all the methods": ["Charges from +2 to −2 were calculated, in a supercell of 48 atoms whose images lie 11.1 Å apart. There, at one mean-value k-point, away from Γ, VASP relaxed 47 defect structures with PBEsol, and then, with r²SCAN+rVV10, the best at each charge that the defect held. A relaxation stops, often at its first step in the second functional, once it is predicted to gain under 4 meV more in the first or 8 meV in the second (16 after its first step), and that gain is counted. One that runs out of steps may have up to 50 meV left. The size correction (after Kumagai and Oba) uses a static permittivity of 11.1 to 11.2 by axis. Of the structures in PBEsol, 16 began from random distortions, at charges of +2, +1, 0 and −1. Where PBEsol left other forms near the best there, the lowest few were relaxed in r²SCAN+rVV10 too. Last, three in PBEsol began from the best structure of a nearby charge. That stage found no clearly lower state that is counted. Since the first supercell's size can decide between close structures, two more of them, at a charge of +2, were relaxed in r²SCAN+rVV10 in a larger one too. No clearly lower state came of that.", "Only the nearest neighbours are listed, so longer bonds may be left out.", "Every value leaves out spin–orbit coupling, which in r²SCAN+rVV10 narrows the host's gap by 0.17 eV (17%).", "The host was relaxed with its symmetry kept. On a coarser k-mesh that both codes took, VASP's gap with the supercell's PAW files differs from our DFT code's in HSE06 by +0.025 eV (+1.9%), and in DD-RSH-CAM by +0.101 eV (+7.2%). The conduction-band bottom is set by our DFT code's gap, so depths below it from VASP's cells would change by as much against VASP's own.", "DD-RSH-CAM's share of exact exchange comes from the electronic permittivity in r²SCAN, and wasn't made self-consistent. Fitted to the screening in the random-phase approximation on r²SCAN's bands, its inverse range is 1.17 Å⁻¹.", "The search can still miss a lower structure. In 91 settled defects of a random sample, twelve further random starting structures at each charge that they held lowered the least energy at some Fermi level by over 0.1 eV in 11, in r²SCAN's first supercell. The median of those falls was 0.4 eV (17% of the gap), and the largest 1.9 eV. Counting unstable charges too, 27 of 424 states fell by over 0.1 eV. This record's values include no such further random structures.", "To scale any error here, 0.1 eV is 7.5% of this crystal's gap in HSE06. The tests and other runs of ours that the methods' notes cite mostly used earlier builds of the programs."], "on r²SCAN+rVV10": ["Aligned by the mean electrostatic potential, HSE06's valence-band top lies 0.25 eV below r²SCAN+rVV10's, and its conduction-band bottom 0.06 eV above r²SCAN+rVV10's, whose gap is 1.02 eV with the supercell's settings. Unless it is said below, a deep level stays put while those edges move, so its depth changes by that edge's shift.", "With r²SCAN+rVV10, VASP also relaxed the states that are stable or nearly so in a larger supercell, of 96 atoms whose images lie 14.5 Å apart, and corrected them likewise. That changed their energies by −0.09 eV at +2, +0.04 eV at +1, +0.05 eV at 0 and +0.06 eV at −1. In that cell they and the perfect crystal were last relaxed with four k-points in place of one, which by itself changed their energies by up to 0.09 eV. The results include those changes, while the structures and the relaxation that follows a capture are the first cell's. Any other charge takes the change of the nearest one that was repeated. Counting from the valence-band top, the first cell alone gave (+1/0) at 0.42 eV.", "No negative state was found to be stable in the gap (though the crossing (0/−1) lies only 0.29 eV inside the conduction band).", "At a charge of +1, with one unpaired electron and 84% of the atoms' spin on one Nb, it has 2 As at 2.55 Å and 2 Sb at 2.72 Å, where Al had 2 As at 2.50 Å and 2 Sb at 2.63 Å. At a charge of 0, with two unpaired electrons and 86% of the atoms' spin on one Nb, it has 2 As at 2.59 Å and 2 Sb at 2.73 Å, where Al had 2 As at 2.50 Å and 2 Sb at 2.63 Å.", "These energies put the crystal 37 meV per atom above its competing phases of other formulas, so it is taken as level with them, which narrows the chemical potentials' range or fixes them.", "At a charge of +1 the defect can capture an electron from the conduction-band bottom, which frees 0.90 eV. The atoms then move, by 1.7 amu^½ Å in mass-weighted distance, and give 0.11 eV to phonons, so the emission peaks at 0.79 eV. Of that relaxation, 0.03 eV is the correction for the cell's size, mostly for the ions' polarisation beyond it. The motion and its forces are only those within the cell. By the forces that set off that motion, the phonons' mean energy is 33 meV, and so the Huang–Rhys factor is 3.4. That makes the band 0.14 eV wide at half its height in the cold, and 0.19 eV at 300 K. The two states' parabolas cross 1.4 eV up, which is the classical barrier to capture without light. Any error in HSE06's gap passes into these energies. Stiff modes rule the phonons' mean energy, so the Huang–Rhys factor is a lower bound. This isn't the light of a transition within Nb's own d or f shells, which wasn't calculated. In our tests of an earlier version of this method in GaN, emission peaks were 0.15 to 0.9 eV too low, or 4 to 26% of its gap.", "Where Nb has a partly filled d or f shell, its levels are less sure, since r²SCAN misplaces such a shell.", "With the Fermi level at the valence-band top, the formation energy is 6.23 eV at a charge of −2. By these runs that charge is never stable, and in a larger cell the defect may not keep it.", "The chemical potentials rest on energies at 0 K in r²SCAN+rVV10, by our DFT code, of the elements, the host and any competing phases, each relaxed within its symmetry and searched for lower magnetic states in small cells. Those phases were picked from lists of known and predicted crystals by earlier calculations and learned potentials' estimates, so one may have been missed. Unmeasured cells that seem to be only the host with a little of the guest weren't counted."], "on HSE06": ["Our DFT code then relaxed the perfect cell and five of the defect's structures in HSE06, on the same lattice but without dispersion forces. The perfect cell's atoms moved by up to 0.01 Å, which gained 0.01 eV, and the defect's structures were given the same moves beforehand. The valence-band top and the gap of 1.34 eV are HSE06's by our DFT code for the crystal's own cell, whose atoms were relaxed likewise, but on a k-mesh and with its symmetry kept. That widened the gap by 0.01 eV.", "At each structure's end our DFT code searched for a lower electronic state, with the net spin free. The atoms were held in that search, so it can miss a state that is lower only once they have moved. For the states that count it found none more than 0.03 eV lower.", "With r²SCAN+rVV10, VASP also relaxed the states that are stable or nearly so in a larger supercell, of 96 atoms whose images lie 14.5 Å apart, and corrected them likewise. That changed their energies by −0.09 eV at +2, +0.04 eV at +1, +0.05 eV at 0 and +0.06 eV at −1. In that cell they and the perfect crystal were last relaxed with four k-points in place of one, which by itself changed their energies by up to 0.09 eV. HSE06 wasn't run in that cell, and its energies at those charges are given the same changes. Any other charge takes the change of the nearest one that was repeated.", "As the Fermi level rises through the gap, the defect's charge goes from +1 to 0. (+1/0) lies 0.29 eV above the valence-band top and 1.05 eV below the conduction-band bottom. No negative state was found to be stable in the gap (though the crossing (0/−1) lies only 0.20 eV inside the conduction band).", "Counting from the valence-band top, the study from r²SCAN+rVV10's energies, in HSE06's gap of 1.33 eV on r²SCAN's structure, has (+1/0) at 0.43 eV.", "At a charge of +1, with one unpaired electron and 86% of the atoms' spin on one Nb, it has 2 As at 2.53 Å and 2 Sb at 2.70 Å, where Al had 2 As at 2.50 Å and 2 Sb at 2.62 Å. At a charge of 0, with two unpaired electrons and 82% of the atoms' spin on one Nb, it has 2 As at 2.57 Å and 2 Sb at 2.72 Å, where Al had 2 As at 2.50 Å and 2 Sb at 2.62 Å.", "The defect's own relaxation in HSE06 gained 0.01 eV at +2, 0.01 eV at +1, 0.01 eV at 0, 0.01 eV at −1 and 0.01 eV at −2.", "At a charge of +1 the defect can capture an electron from the conduction-band bottom, which frees 1.05 eV. The atoms then move, by 1.6 amu^½ Å in mass-weighted distance, and give 0.13 eV to phonons, so the emission peaks at 0.92 eV. Of that relaxation, 0.03 eV is the correction for the cell's size, mostly for the ions' polarisation beyond it. The motion and its forces are only those within the cell. By the forces that set off that motion, the phonons' mean energy is 32 meV, and so the Huang–Rhys factor is 4.2. That makes the band 0.15 eV wide at half its height in the cold, and 0.21 eV at 300 K. The two states' parabolas cross 1.6 eV up, which is the classical barrier to capture without light. Any error in HSE06's gap passes into these energies. Stiff modes rule the phonons' mean energy, so the Huang–Rhys factor is a lower bound. This isn't the light of a transition within Nb's own d or f shells, which wasn't calculated. This hybrid's light, as it's calculated here, wasn't checked against measurement.", "Where Nb has a partly filled d or f shell, its levels are less sure, since its starting structures and spins come from semilocal functionals, and a hybrid too can misplace such a shell."], "on DD-RSH-CAM": ["Our DFT code then relaxed the perfect cell and five of the defect's structures in DD-RSH-CAM, on the same lattice but without dispersion forces. The perfect cell's atoms moved by up to 0.01 Å, which gained 0.00 eV, and the defect's structures were given the same moves beforehand. The valence-band top and the gap of 1.42 eV are DD-RSH-CAM's by our DFT code for the crystal's own cell, whose atoms were relaxed likewise, but on a k-mesh and with its symmetry kept. That widened the gap by 0.01 eV. DD-RSH-CAM's share of exact exchange falls from 100% at short range to 11% at long range, which is the inverse of the crystal's electronic permittivity, and is half way between at 0.4 Å.", "At each structure's end our DFT code searched for a lower electronic state, with the net spin free. The atoms were held in that search, so it can miss a state that is lower only once they have moved. For the states that count it found none more than 0.03 eV lower.", "With r²SCAN+rVV10, VASP also relaxed the states that are stable or nearly so in a larger supercell, of 96 atoms whose images lie 14.5 Å apart, and corrected them likewise. That changed their energies by −0.09 eV at +2, +0.04 eV at +1, +0.05 eV at 0 and +0.06 eV at −1. In that cell they and the perfect crystal were last relaxed with four k-points in place of one, which by itself changed their energies by up to 0.09 eV. DD-RSH-CAM wasn't run in that cell, and its energies at those charges are given the same changes. Any other charge takes the change of the nearest one that was repeated.", "As the Fermi level rises through the gap, the defect's charge goes from +1 to 0. (+1/0) lies 0.27 eV above the valence-band top and 1.15 eV below the conduction-band bottom. No negative state was found to be stable in the gap (though the crossing (0/−1) lies only 0.14 eV inside the conduction band).", "Counting from the valence-band top, the study from r²SCAN+rVV10's energies, in HSE06's gap of 1.3 eV, has (+1/0) at 0.43 eV. That puts (+1/0) 0.90 eV below HSE06's conduction-band bottom.", "At a charge of +1, with one unpaired electron and 87% of the atoms' spin on one Nb, it has 2 As at 2.53 Å and 2 Sb at 2.69 Å, where Al had 2 As at 2.50 Å and 2 Sb at 2.62 Å. At a charge of 0, with two unpaired electrons and 83% of the atoms' spin on one Nb, it has 2 As at 2.57 Å and 2 Sb at 2.72 Å, where Al had 2 As at 2.50 Å and 2 Sb at 2.62 Å.", "The defect's own relaxation in DD-RSH-CAM gained 0.01 eV at +2, 0.01 eV at +1, 0.01 eV at 0, 0.01 eV at −1 and 0.01 eV at −2.", "At a charge of +1 the defect can capture an electron from the conduction-band bottom, which frees 1.15 eV. The atoms then move, by 1.7 amu^½ Å in mass-weighted distance, and give 0.14 eV to phonons, so the emission peaks at 1.01 eV. Of that relaxation, 0.03 eV is the correction for the cell's size, mostly for the ions' polarisation beyond it. The motion and its forces are only those within the cell. By the forces that set off that motion, the phonons' mean energy is 31 meV, and so the Huang–Rhys factor is 4.4. That makes the band 0.15 eV wide at half its height in the cold, and 0.21 eV at 300 K. The two states' parabolas cross 1.9 eV up, which is the classical barrier to capture without light. Any error in DD-RSH-CAM's gap passes into these energies. Stiff modes rule the phonons' mean energy, so the Huang–Rhys factor is a lower bound. This isn't the light of a transition within Nb's own d or f shells, which wasn't calculated. This hybrid's light, as it's calculated here, wasn't checked against measurement.", "Where Nb has a partly filled d or f shell, its levels are less sure, since its starting structures and spins come from semilocal functionals, and a hybrid too can misplace such a shell."]}, "run_times": ["HSE06 single point, with a search for lower states, in our DFT code, 2 runs (48 atoms): 80 to 278 s each on 8 vCPUs (AMD EPYC, Intel Xeon).", "HSE06 relaxation, with a search for lower states, in our DFT code, 6 runs (48 atoms): 55 to 658 s each on 8 vCPUs (AMD EPYC, Intel Xeon).", "HSE06 band edges of the host in our DFT code (4 atoms): 5 s on 16 vCPUs (AMD EPYC).", "HSE06 relaxation of the host's own cell in our DFT code (4 atoms): 9 s on 8 vCPUs (AMD EPYC).", "HSE06 band edges of the host in our DFT code (4 atoms): 7 s on 8 vCPUs (AMD EPYC).", "DD-RSH-CAM single point, with a search for lower states, in our DFT code, 2 runs (48 atoms): 116 to 371 s each on 8 vCPUs (AMD EPYC, Intel Xeon).", "DD-RSH-CAM relaxation, with a search for lower states, in our DFT code, 6 runs (48 atoms): 111 to 890 s each on 8 vCPUs (AMD EPYC, Intel Xeon).", "DD-RSH-CAM band edges of the host in our DFT code (4 atoms): 6 s on 16 vCPUs (AMD EPYC).", "DD-RSH-CAM relaxation of the host's own cell in our DFT code (4 atoms): 16 s on 8 vCPUs (Intel Xeon).", "DD-RSH-CAM band edges of the host in our DFT code (4 atoms): 11 s on 8 vCPUs (AMD EPYC).", "HSE06 single point of a reference in our DFT code, 2 runs (1 atoms): 11 to 20 s each on 8 vCPUs (AMD EPYC).", "r²SCAN+rVV10 single point, with a search for lower states, in our DFT code, 3 runs (48 atoms): 30 to 97 s each on 8 vCPUs (AMD EPYC, Intel Xeon).", "r²SCAN+rVV10 single point of a reference in our DFT code, 2 runs (1 atoms): 4 s each on 8 vCPUs (AMD EPYC)."]}